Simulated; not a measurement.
{"formula": "Mg2SnO4", "space_group": "P4_122", "property": "surface energy and band edges", "of": {"face": "(1 0 0)", "termination": "Mg (out of Mg2O2), with 2 O at 0.08 Å beneath it as cut"}, "method": {"name": "r²SCAN on a slab, with HSE06 for the band edges that are marked so", "program": "dft", "known_error": "In our tests on ten faces, ionisation energies were on average 0.4 eV off in HSE06 and 0.8 in r²SCAN, and up to 1.1 and 1.7 too low (MgO), and seven faces' affinities 0.3 and 0.4 eV off on average, and up to 0.9 and 1.2; the surface energy is untested."}, "notes": ["The band edges are the crystal's own, and leave out the face's states in the gap.", "The cut shares one plane's atoms unevenly between the two sides, and a face that ends in a whole plane can have very different values.", "The cut breaks 18.9 Mg–O (1.98 to 2.17 Å) bonds per nm², for the two new faces together.", "The slab is bare and stoichiometric. A learned potential (PET-OMat) chose its cut and starting positions, from which r²SCAN relaxed it, with its middle held. A reconstruction may have been missed.", "The values leave out spin–orbit coupling.", "The remaining notes are on the crystal's structure and ground state.", "The gap in r²SCAN is typically 20 to 30% too narrow, by our tests."], "caution": "Some of these results are doubtful; see the notes after them.", "structure": {"cell": {"a": 6.113, "c": 8.635}, "sites": [["Mg", "4a", 0, 0.2326, 0], ["Mg", "4c", 0.251, 0.251, 0.375], ["Sn", "4b", 0.5, 0.2343, 0], ["O", "8d", 0.0132, 0.2532, 0.7578], ["O", "8d", 0.2552, 0.4782, 0.9905]], "relaxed_in": "r²SCAN", "starting_structure": "a calculated one from the Alexandria database", "slab": {"atoms": 84, "thickness_A": 18.3, "surface_cell": {"a": 6.11, "b": 8.63, "gamma": 90.0}}}, "values": {"surface_energy_J_per_m2": 1.82, "ionisation_energy_eV": 6.2, "electron_affinity_eV": 2.43, "ionisation_energy_hse06_eV": 6.92, "electron_affinity_hse06_eV": 2.17, "gap_at_face_eV": 3.21, "filled_surface_states_above_valence_top_eV": 0.56, "tensile_surface_stress_averaged_over_directions_N_per_m": -0.5, "outer_atoms_move_out_from_slab_middle_A": {"Mg": 0.21}}, "ground_state": {"method": "r²SCAN", "program": "dft", "energy_above_hull_meV_per_atom": 0, "magnetic_order": "none"}, "notes_on_the_results": {"notes": ["Relaxing forms new Mg–O bonds of 1.91 Å in place of severed ones.", "It moves Mg atoms by up to 1.3 Å, so the values are of a face that has rearranged, and may no longer end as it was cut.", "Another cut of this face gives 1.87 J/m²."]}, "run_times": {"this_property": ["The learned potential PET-OMat, first guess at the structure, which DFT may not use (28 atoms): 12 s on 4 vCPUs (AMD EPYC).", "The learned potential PET-OMat, screening and relaxations of candidate slabs, 4 runs: from 2.4 min (at most 128 atoms, 1 face) to 11 min (at most 128 atoms, 11 faces) on 16 vCPUs (AMD EPYC), summing to 19 min.", "r²SCAN relaxation in a fixed cell, 8 runs (cell with vacuum): from 25 s (56 atoms, 6 k-points, 5 steps) to 80 s (168 atoms, 4 k-points, 4 steps) on 16 vCPUs (AMD EPYC), summing to 5.8 min.", "r²SCAN single point, 10 runs (cell with vacuum): from 18 s (84 atoms, 4 k-points) to 1.8 min (168 atoms, 9 k-points) on 16 vCPUs (AMD EPYC), summing to 6.9 min.", "r²SCAN single point, 5 runs: from 15 s (28 atoms, 48 k-points) to 29 s (56 atoms, 4 k-points, cell with vacuum) on 4 vCPUs (AMD EPYC), summing to 1.8 min.", "r²SCAN single point with band energies, 4 runs (bands at 16 k-points, cell with vacuum): from 73 s (84 atoms, 12 k-points) to 3.8 min (168 atoms, 9 k-points) on 16 vCPUs (AMD EPYC), summing to 9.1 min.", "r²SCAN single point with band energies, 2 runs (28 atoms, bands at 1 k-point): 12 s (3×3×3 k-mesh) and 13 s (32 k-points) on 4 vCPUs (AMD EPYC).", "HSE06 single point with band energies (28 atoms, 3×3×3 k-mesh, bands at 1 k-point): 31 s on 16 vCPUs (AMD EPYC).", "HSE06 single point, 4 runs (4 k-points, cell with vacuum): from 47 s (56 atoms) to 3.1 min (112 atoms) on 16 vCPUs (AMD EPYC), summing to 7.0 min.", "Together these used 13 vCPU-hours.", "These runs were for 4 cuts of its faces together."]}}